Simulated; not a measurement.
{"formula": "Au2SbTe", "space_group": "R3m", "property": "Mössbauer parameters", "of": {"nucleus": "121Sb"}, "method": {"name": "r²SCAN", "program": "dft", "known_error": "In our tests its isomer shifts missed 16 measured ones by 0.5 mm/s on average, and its quadrupole couplings missed 83 measured ones of various elements, three of them Sb's, by 10% in the median."}, "notes": ["The parameters are for atoms at rest. Velocities are for the γ ray of 37.13 keV. The coupling is eQVzz, for the ground level's tabulated quadrupole moment Q of −543 mb (Stone, IAEA, INDC(NDS)-0833, 2021).", "The isomer shift is against InSb, from the density at the nucleus by a straight line that is fitted to the measured shifts of 16 sites. In our tests that line put InSb itself at +0.47 mm/s, and not at zero. How well it ranks similar crystals hasn't been tested.", "Spin–orbit coupling is left out, which can move the gradients at and beside Au, Sb and Te. In our tests it moved some heavy elements' by next to nothing, and Bi's in Bi₂Se₃ by over half."], "values": {"sites": {"Sb": {"isomer_shift_mm_per_s": -3.09, "quadrupole_coupling_mm_per_s": -1.73, "Vzz_1e21_V_per_m2": 3.94, "asymmetry": 0, "Vzz_axis": "along c"}}}, "structure": {"cell": {"a": 4.165, "c": 19.111}, "sites": [["Au", "3a", 0, 0, 0], ["Au", "3a", 0, 0, 0.2583], ["Sb", "3a", 0, 0, 0.5224], ["Te", "3a", 0, 0, 0.7426]], "relaxed_in": "r²SCAN", "starting_structure": "a calculated one from the Alexandria database"}, "ground_state": {"method": "r²SCAN", "program": "dft", "energy_above_hull_meV_per_atom": 76, "magnetic_order": "none"}, "notes_on_the_results": {"notes": ["By Löwdin's projections, Sb's valence shell holds 1.87 s and 3.24 p electrons, of which the p orbital along the axis of Vzz holds 1.05 electrons, and the two across it 1.09 each on average. These counts move charge from anions to cations, so they compare only between sites with like neighbours, and to about 0.03 electron. In our tests an imbalance of under 0.2 electron followed the gradient poorly. In a few test crystals an s electron was worth about −19 mm/s of shift, and a p electron +1."]}, "run_times": {"this_property": ["r²SCAN single point with electric field gradients, 2 runs (4 atoms): 16 s (5,324 k-points) and 36 s (10,976 k-points) on 16 vCPUs.", "r²SCAN single point (4 atoms, 2,560 k-points): 50 s on 4 vCPUs (Intel Xeon).", "Together these used 17 vCPU-minutes."]}}